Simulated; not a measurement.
{"material": "IrGe on AlN(10-10)", "family": "contacts to nitride semiconductors", "design": {"semiconductor": "AlN", "face": "(10-10)", "contact": "IrGe"}, "name": "IrGe on AlN(10-10)", "semiconductor": "AlN", "semiconductor_face": "(10-10)", "contact": "IrGe", "contact_structure": "MnP type", "contact_space_group": "Pnma", "spin": "none, so any magnetic order is left out", "terminating_element": null, "segregated_element": null, "method": "Periodic cells of alternating semiconductor and contact, each with two interfaces and its own orientation of the contact, which takes the strain. The learned potential PET-MAD chose each cell's endings and arrangement. Our DFT code then relaxed all but the semiconductor's middle in r²SCAN (PAW, 480 eV). A barrier joins r²SCAN's Fermi level to the bulk's HSE06 band edges through the electrostatic potential in that middle, with spin–orbit coupling in the valence edge. It and the interface energy are means of the cell's two interfaces. The interface energy is against the bulk semiconductor and the strained contact, whose strain energy is the learned potential's, at the chemical potentials given, and against the pure element for any added atoms. A relaxation has settled once its forces are under 0.12 eV/Å and the next step promises under 0.03 eV, or once they are under 0.35 eV/Å and two steps have gained under 0.03 eV.", "check_against_measurements": {"summary": "This method failed its comparison with measurements on such contacts. Against published electron barriers of 13 contacts on GaN and AlN, it was 1.16 eV off (root mean square), though studies of n-type and p-type layers differ by more than that among themselves. Within one study, the difference between two contacts was 1.00 eV off, which is worse than the 0.42 eV of predicting none. AlGaN₂, BN, most compounds and interface energies are unchecked. That comparison came before the search was made to favour stoichiometric faces, and a rerun of most of its cases was still worse than predicting none. The calculated gaps of GaN and AlN are 3.15 and 5.61 eV, against a measured 3.43 (Liu et al., MRS Proceedings) and 6.02 (Physical Review B 82, 075208, 2010). So these values are this method's, and aren't known to be a real contact's.", "properties": {}}, "notes": ["with one cell, the barrier is that of the arrangement found, and another search could give a different one", "every interface is clean and at 0 K; the search lets the outer 3 to 4 Å of each crystal mix, which for a reactive metal can take up most or all of the contact, as that may be only 11 Å thick", "the search is short and can miss the lowest arrangement, and the barriers have no image lowering or band bending", "the k-mesh is shifted to leave out the zone's centre, so states at a band's very edge aren't sampled; a negative barrier means that the Fermi level lies in the band, and its size is rough", "VASP supplied the band edges' small steps from the k-mesh to the true extrema, and the spin–orbit shift"], "electron_barrier_eV": 3.05, "hole_barrier_eV": 2.55, "hse06_band_gap_eV": 5.61, "interface_energy_J_per_m2": 2.17, "values_are": "means over the cells", "cells_without_a_result": 0, "barrier_standard_error_eV": 0.27, "barrier_standard_error_is": "from the 0.27 eV by which such a contact's cells usually scatter", "chemical_potentials_against_the_elements_eV": {"Al": -1.63, "N": -1.63, "Ir": -0.33, "Ge": -0.33}, "cells": [{"contact_face": "(001)", "contact_strains_percent": [6.7, -3.0], "area_angstrom2": 61.8, "formula": "Al72Ge24Ir24N72", "electron_barrier_eV": 3.05, "hole_barrier_eV": 2.55, "interface_energy_J_per_m2": 2.17, "rough_electron_barriers_at_the_semiconductors_upper_and_lower_faces_from_the_field_in_its_middle_eV": [2.98, 3.13], "k_mesh": [4, 4, 1], "largest_force_eV_per_angstrom": 0.085, "relaxation_settled": true, "thickest_mixed_layer_angstrom": 0.0, "contact_atoms": 48, "contact_atoms_over_3.6_angstrom_from_the_semiconductors": 31, "structure_from_the_learned_potential": {"lattice_angstrom": [[3.106, 4.974, 0.0], [-9.318, 4.974, 0.0], [-3.97, 1.44, 37.067]], "species": ["Ge", "Ge", "Ge", "Ge", "Ge", "Ge", "Ir", "Ir", "Ge", "Ir", "Ir", "Ir", "Ir", "Ge", "Ge", "Al", "Al", "N", "Al", "Al", "N", "N", "N", "N", "Al", "N", "Al", "N", "N", "Al", "Al", "Al", "Al", "N", "N", "Al", "N", "Al", "N", "N", "N", "N", "N", "Al", "Al", "Al", "Al", "Al", "N", "Al", "N", "Al", "N", "Al", "N", "Al", "N", "Al", "N", "Al", "N", "Al", "N", "Al", "N", "Al", "N", "Al", "N", "Al", "N", "Al", "N", "Al", "N", "Al", "N", "Al", "N", "Al", "N", "Al", "N", "Al", "N", "Al", "N", "Al", "N", "Al", "N", "Al", "N", "Al", "N", "Al", "N", "Al", "N", "Al", "N", "Al", "N", "Al", "N", "Al", "N", "Al", "N", "Al", "N", "Al", "N", "Al", "N", "Al", "N", "Al", "N", "Al", "N", "Al", "N", "Al", "N", "Al", "N", "Al", "Al", "Al", "Al", "N", "N", "N", "N", "N", "Al", "N", "N", "Al", "Al", "N", "Al", "Al", "N", "Al", "Al", "N", "Al", "N", "N", "N", "N", "N", "Al", "N", "Al", "Al", "Al", "Ge", "Ge", "Ge", "Ir", "Ir", "Ir", "Ir", "Ir", "Ir", "Ge", "Ge", "Ge", "Ge", "Ge", "Ge", "Ir", "Ir", "Ir", "Ir", "Ir", "Ir", "Ge", "Ge", "Ge", "Ge", "Ge", "Ge", "Ir", "Ir", "Ir", "Ir", "Ir", "Ir"], "cartesian_positions_angstrom": [[-1.895, 5.708, -15.816], [-4.995, 7.112, -16.002], [1.158, 3.85, -15.762], [-4.704, 4.165, -15.074], [-7.747, 6.172, -14.84], [-1.53, 3.028, -14.781], [-7.222, 3.807, -14.474], [2.683, 5.199, -13.823], [0.446, 5.88, -13.654], [0.557, 3.144, -13.482], [-4.799, 5.909, -13.418], [-1.851, 5.336, -13.381], [-3.454, 3.213, -13.221], [-6.226, 7.872, -13.026], [-2.838, 7.511, -12.915], [-0.026, 0.123, -11.313], [-6.144, 5.02, -11.255], [0.015, 3.042, -11.204], [-0.054, 4.874, -11.135], [-3.178, 4.937, -11.152], [-6.182, 8.144, -11.133], [-3.07, 8.101, -11.114], [-3.155, 3.093, -11.072], [-7.734, 5.596, -10.417], [-1.562, 2.474, -10.37], [1.509, 5.567, -10.356], [-7.758, 7.485, -10.337], [-4.667, 5.623, -10.269], [-1.592, 5.558, -10.314], [-4.65, 7.506, -10.278], [-1.547, 7.443, -10.23], [-7.758, 5.007, -8.556], [1.552, 4.98, -8.534], [-1.552, 3.062, -8.54], [1.557, 3.08, -8.534], [-4.667, 4.98, -8.476], [-4.651, 8.086, -8.508], [-1.567, 4.949, -8.489], [-4.664, 3.084, -8.472], [0.003, 0.6, -7.654], [-6.22, 5.588, -7.628], [-0.004, 5.56, -7.633], [-3.109, 5.573, -7.612], [0.002, 2.497, -7.633], [-6.211, 7.488, -7.62], [-3.097, 2.486, -7.612], [-3.114, 7.474, -7.595], [-3.106, 4.982, -5.815], [-3.103, 3.084, -5.829], [0.002, 4.982, -5.825], [-0.0, 3.082, -5.838], [-6.217, 4.992, -5.825], [-3.108, 8.067, -5.82], [0.002, 0.019, -5.837], [-6.212, 8.067, -5.832], [-4.659, 2.501, -4.931], [-1.553, 5.576, -4.931], [-1.553, 2.501, -4.931], [1.553, 5.576, -4.931], [-4.659, 7.475, -4.931], [-4.659, 5.576, -4.931], [1.553, 2.501, -4.931], [-7.765, 5.576, -4.931], [-1.553, 4.988, -3.138], [-1.553, 3.089, -3.138], [1.553, 4.988, -3.138], [1.553, 3.089, -3.138], [-4.659, 4.988, -3.138], [-4.659, 3.089, -3.138], [-7.765, 4.988, -3.138], [-4.659, 8.062, -3.138], [-3.106, 2.501, -2.242], [0.0, 5.576, -2.242], [0.0, 2.501, -2.242], [0.0, 0.602, -2.242], [-3.106, 7.475, -2.242], [-3.106, 5.576, -2.242], [-6.212, 7.475, -2.242], [-6.212, 5.576, -2.242], [0.0, 4.988, -0.448], [0.0, 3.089, -0.448], [0.0, 0.014, -0.448], [-6.212, 8.062, -0.448], [-3.106, 4.988, -0.448], [-3.106, 3.089, -0.448], [-6.212, 4.988, -0.448], [-3.106, 8.062, -0.448], [-1.553, 2.501, 0.448], [1.553, 5.576, 0.448], [1.553, 2.501, 0.448], [-7.765, 5.576, 0.448], [-4.659, 2.501, 0.448], [-1.553, 5.576, 0.448], [-4.659, 7.475, 0.448], [-4.659, 5.576, 0.448], [1.553, 4.988, 2.242], [1.553, 3.089, 2.242], [-7.765, 4.988, 2.242], [-4.659, 8.062, 2.242], [-1.553, 4.988, 2.242], [-1.553, 3.089, 2.242], [-4.659, 4.988, 2.242], [-4.659, 3.089, 2.242], [0.0, 2.501, 3.138], [0.0, 0.602, 3.138], [-6.212, 7.475, 3.138], [-6.212, 5.576, 3.138], [-3.106, 2.501, 3.138], [0.0, 5.576, 3.138], [-3.106, 7.475, 3.138], [-3.106, 5.576, 3.138], [0.0, 0.014, 4.931], [-6.212, 8.062, 4.931], [-6.212, 4.988, 4.931], [-3.106, 8.062, 4.931], [0.0, 4.988, 4.931], [0.0, 3.089, 4.931], [-3.106, 4.988, 4.931], [-3.106, 3.089, 4.931], [1.554, 2.508, 5.845], [-7.771, 5.582, 5.841], [-4.668, 7.482, 5.82], [-4.664, 5.586, 5.805], [-1.546, 2.498, 5.836], [1.557, 5.57, 5.848], [-4.656, 2.493, 5.808], [-1.548, 5.57, 5.824], [-4.676, 4.986, 7.568], [-1.537, 4.975, 7.603], [-7.776, 5.002, 7.63], [1.568, 4.987, 7.641], [-4.652, 3.088, 7.598], [-4.683, 8.079, 7.62], [-1.53, 3.076, 7.657], [1.557, 3.087, 7.673], [-3.123, 5.578, 8.422], [-3.114, 7.468, 8.441], [-6.207, 5.6, 8.494], [0.011, 5.564, 8.526], [-3.11, 2.485, 8.499], [-6.202, 7.489, 8.569], [0.001, 0.587, 8.6], [0.018, 2.495, 8.587], [-3.158, 4.987, 10.168], [-3.138, 8.083, 10.203], [-6.201, 4.978, 10.241], [0.028, 5.006, 10.32], [-3.125, 3.118, 10.299], [-6.216, 9.921, 10.401], [0.05, 3.108, 10.444], [-6.187, 8.029, 10.473], [-1.6, 5.685, 10.948], [-4.659, 5.527, 11.132], [1.543, 5.66, 11.228], [-4.731, 2.634, 11.178], [-7.718, 5.506, 11.2], [-1.585, 2.608, 11.251], [-4.542, 7.385, 11.243], [-7.728, 7.407, 11.415], [-2.08, 5.417, 12.706], [-7.338, 4.822, 12.967], [1.54, 5.745, 13.175], [-2.992, 7.68, 13.468], [-4.563, 5.161, 13.393], [-2.042, 3.221, 13.754], [-7.522, 7.024, 14.048], [-6.177, 9.424, 14.355], [-0.541, 5.919, 14.457], [-5.25, 7.068, 14.769], [0.081, 3.508, 14.973], [-2.848, 5.148, 15.24], [-5.406, 4.128, 15.567], [-8.54, 5.873, 16.14], [-2.614, 2.432, 16.137], [-4.547, 8.464, 16.651], [1.048, 4.965, 16.775], [-2.009, 6.887, 16.784], [-6.212, 5.976, 17.077], [-0.507, 2.548, 17.362], [-3.543, 4.365, 17.463], [-6.914, 8.256, 17.867], [-1.012, 4.99, 18.137], [-3.992, 6.694, 18.286], [-7.313, 4.509, 18.923], [-1.484, 1.054, 19.062], [-4.479, 2.839, 19.103], [-7.821, 6.829, 19.805], [-1.872, 3.458, 19.96], [-5.072, 5.185, 19.937], [-6.338, 9.311, 20.131], [-0.477, 6.018, 20.384], [-3.418, 7.641, 20.604]]}, "structure_relaxed_in_r2scan": {"lattice_angstrom": [[3.106, 4.974, 0.0], [-9.318, 4.974, 0.0], [-3.906, 1.477, 37.013]], "species": ["Ge", "Ge", "Ge", "Ge", "Ge", "Ge", "Ir", "Ir", "Ge", "Ir", "Ir", "Ir", "Ir", "Ge", "Ge", "Al", "Al", "N", "Al", "Al", "N", "N", "N", "N", "Al", "N", "Al", "N", "N", "Al", "Al", "Al", "Al", "N", "N", "Al", "N", "Al", "N", "N", "N", "N", "N", "Al", "Al", "Al", "Al", "Al", "N", "Al", "N", "Al", "N", "Al", "N", "Al", "N", "Al", "N", "Al", "N", "Al", "N", "Al", "N", "Al", "N", "Al", "N", "Al", "N", "Al", "N", "Al", "N", "Al", "N", "Al", "N", "Al", "N", "Al", "N", "Al", "N", "Al", "N", "Al", "N", "Al", "N", "Al", "N", "Al", "N", "Al", "N", "Al", "N", "Al", "N", "Al", "N", "Al", "N", "Al", "N", "Al", "N", "Al", "N", "Al", "N", "Al", "N", "Al", "N", "Al", "N", "Al", "N", "Al", "N", "Al", "N", "Al", "N", "Al", "Al", "Al", "Al", "N", "N", "N", "N", "N", "Al", "N", "N", "Al", "Al", "N", "Al", "Al", "N", "Al", "Al", "N", "Al", "N", "N", "N", "N", "N", "Al", "N", "Al", "Al", "Al", "Ge", "Ge", "Ge", "Ir", "Ir", "Ir", "Ir", "Ir", "Ir", "Ge", "Ge", "Ge", "Ge", "Ge", "Ge", "Ir", "Ir", "Ir", "Ir", "Ir", "Ir", "Ge", "Ge", "Ge", "Ge", "Ge", "Ge", "Ir", "Ir", "Ir", "Ir", "Ir", "Ir"], "cartesian_positions_angstrom": [[-1.943, 5.639, -15.842], [-4.972, 7.171, -16.005], [1.119, 3.802, -15.785], [-4.796, 4.04, -15.025], [-7.631, 6.161, -14.722], [-1.544, 2.949, -14.773], [-7.267, 3.772, -14.333], [2.655, 5.321, -13.818], [0.364, 5.859, -13.741], [0.538, 3.187, -13.495], [-5.05, 5.969, -13.565], [-1.905, 5.238, -13.395], [-3.524, 3.163, -13.199], [-6.304, 7.996, -13.037], [-2.855, 7.403, -12.886], [-0.028, 0.159, -11.318], [-6.157, 5.002, -11.321], [0.012, 3.093, -11.166], [-0.042, 4.916, -11.131], [-3.131, 4.937, -11.123], [-6.189, 8.166, -11.144], [-3.084, 8.077, -11.106], [-3.147, 3.102, -11.044], [-7.728, 5.606, -10.426], [-1.552, 2.498, -10.352], [1.524, 5.59, -10.339], [-7.761, 7.5, -10.344], [-4.673, 5.609, -10.302], [-1.568, 5.571, -10.262], [-4.664, 7.494, -10.297], [-1.547, 7.452, -10.225], [-7.756, 5.008, -8.58], [1.556, 4.988, -8.537], [-1.551, 3.072, -8.513], [1.561, 3.088, -8.528], [-4.671, 4.987, -8.503], [-4.656, 8.083, -8.516], [-1.56, 4.956, -8.475], [-4.667, 3.094, -8.461], [0.011, 0.602, -7.653], [-6.223, 5.589, -7.634], [0.004, 5.566, -7.619], [-3.116, 5.577, -7.612], [0.007, 2.5, -7.633], [-6.212, 7.489, -7.626], [-3.099, 2.492, -7.61], [-3.118, 7.479, -7.603], [-3.109, 4.984, -5.82], [-3.103, 3.087, -5.82], [0.003, 4.981, -5.825], [0.002, 3.082, -5.831], [-6.217, 4.992, -5.834], [-3.11, 8.067, -5.818], [0.004, 0.018, -5.843], [-6.211, 8.065, -5.829], [-4.659, 2.501, -4.931], [-1.553, 5.576, -4.931], [-1.553, 2.501, -4.931], [1.553, 5.576, -4.931], [-4.659, 7.475, -4.931], [-4.659, 5.576, -4.931], [1.553, 2.501, -4.931], [-7.765, 5.576, -4.931], [-1.553, 4.988, -3.138], [-1.553, 3.089, -3.138], [1.553, 4.988, -3.138], [1.553, 3.089, -3.138], [-4.659, 4.988, -3.138], [-4.659, 3.089, -3.138], [-7.765, 4.988, -3.138], [-4.659, 8.062, -3.138], [-3.106, 2.501, -2.242], [0.0, 5.576, -2.242], [0.0, 2.501, -2.242], [0.0, 0.602, -2.242], [-3.106, 7.475, -2.242], [-3.106, 5.576, -2.242], [-6.212, 7.475, -2.242], [-6.212, 5.576, -2.242], [0.0, 4.988, -0.448], [0.0, 3.089, -0.448], [0.0, 0.014, -0.448], [-6.212, 8.062, -0.448], [-3.106, 4.988, -0.448], [-3.106, 3.089, -0.448], [-6.212, 4.988, -0.448], [-3.106, 8.062, -0.448], [-1.553, 2.501, 0.448], [1.553, 5.576, 0.448], [1.553, 2.501, 0.448], [-7.765, 5.576, 0.448], [-4.659, 2.501, 0.448], [-1.553, 5.576, 0.448], [-4.659, 7.475, 0.448], [-4.659, 5.576, 0.448], [1.553, 4.988, 2.242], [1.553, 3.089, 2.242], [-7.765, 4.988, 2.242], [-4.659, 8.062, 2.242], [-1.553, 4.988, 2.242], [-1.553, 3.089, 2.242], [-4.659, 4.988, 2.242], [-4.659, 3.089, 2.242], [0.0, 2.501, 3.138], [0.0, 0.602, 3.138], [-6.212, 7.475, 3.138], [-6.212, 5.576, 3.138], [-3.106, 2.501, 3.138], [0.0, 5.576, 3.138], [-3.106, 7.475, 3.138], [-3.106, 5.576, 3.138], [0.0, 0.014, 4.931], [-6.212, 8.062, 4.931], [-6.212, 4.988, 4.931], [-3.106, 8.062, 4.931], [0.0, 4.988, 4.931], [0.0, 3.089, 4.931], [-3.106, 4.988, 4.931], [-3.106, 3.089, 4.931], [1.554, 2.508, 5.85], [-7.771, 5.582, 5.833], [-4.669, 7.481, 5.824], [-4.663, 5.585, 5.798], [-1.547, 2.499, 5.843], [1.556, 5.57, 5.844], [-4.656, 2.492, 5.812], [-1.547, 5.568, 5.82], [-4.676, 4.988, 7.568], [-1.537, 4.978, 7.609], [-7.779, 5.002, 7.627], [1.564, 4.991, 7.644], [-4.651, 3.089, 7.593], [-4.684, 8.08, 7.614], [-1.533, 3.078, 7.659], [1.555, 3.09, 7.671], [-3.121, 5.579, 8.416], [-3.114, 7.47, 8.445], [-6.209, 5.602, 8.474], [0.008, 5.569, 8.527], [-3.116, 2.491, 8.518], [-6.203, 7.488, 8.577], [0.001, 0.59, 8.587], [0.017, 2.498, 8.599], [-3.16, 4.999, 10.174], [-3.137, 8.087, 10.186], [-6.2, 4.978, 10.227], [0.024, 5.014, 10.332], [-3.133, 3.128, 10.305], [-6.219, 9.915, 10.392], [0.051, 3.119, 10.436], [-6.191, 8.024, 10.458], [-1.606, 5.705, 10.957], [-4.665, 5.537, 11.107], [1.551, 5.672, 11.207], [-4.752, 2.666, 11.208], [-7.722, 5.509, 11.162], [-1.585, 2.616, 11.247], [-4.538, 7.394, 11.254], [-7.726, 7.408, 11.418], [-2.077, 5.436, 12.716], [-7.362, 4.862, 12.945], [1.554, 5.758, 13.15], [-3.074, 7.69, 13.482], [-4.534, 5.11, 13.345], [-1.945, 3.214, 13.736], [-7.536, 7.044, 14.026], [-6.191, 9.391, 14.289], [-0.519, 5.913, 14.441], [-5.259, 7.048, 14.685], [0.128, 3.57, 14.954], [-2.833, 5.155, 15.21], [-5.368, 4.134, 15.554], [-8.511, 5.814, 16.094], [-2.578, 2.454, 16.128], [-4.508, 8.433, 16.56], [1.052, 5.009, 16.793], [-1.972, 6.877, 16.766], [-6.198, 5.958, 17.106], [-0.445, 2.545, 17.289], [-3.522, 4.367, 17.435], [-6.908, 8.241, 17.815], [-0.981, 5.009, 18.17], [-3.969, 6.7, 18.239], [-7.292, 4.503, 18.863], [-1.392, 1.09, 19.044], [-4.426, 2.839, 19.083], [-7.859, 6.814, 19.797], [-1.78, 3.433, 19.946], [-5.035, 5.174, 19.896], [-6.297, 9.291, 20.064], [-0.39, 6.052, 20.396], [-3.399, 7.625, 20.548]]}}], "notes_on_the_results": {"known_limit": "This design's search didn't favour stoichiometric faces."}, "run_times": ["structure search with the learned potential PET-MAD (192 atoms): 682 s on 16 vCPUs (AMD EPYC).", "r²SCAN relaxation in our DFT code (192 atoms): 333 s on 16 vCPUs (Intel Xeon).", "r²SCAN single point in our DFT code (192 atoms): 546 s on 16 vCPUs (AMD EPYC)."]}